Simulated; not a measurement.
{"material": "amorphous Hf₇₅Si₂₅ oxide", "nominal_atomic_percent": {"Hf": 25.0, "O": 66.67, "Si": 8.33}, "how_its_cells_were_made": "The learned potential PET-MAD-S 1.6 cooled 6 melts of about 100 atoms (starting temperature 4300 to 4500 K) at 94 to 98 K/ps, with its pressure corrected to DFT's, to 45% of their starting temperature, and then to 300 K in a few ps. VASP, in r²SCAN+rVV10 without spin, then relaxed each glass's atoms and volume at 0 K. Springs kept the hot anions from pairing. So fast a quench leaves more disorder than a real glass has, and the composition may really crystallise or unmix.", "cells": 6, "density": {"method": "The volume that VASP's r²SCAN+rVV10 gave after the learned potential's quench.", "known_error": "It was 4% from the measured density (root mean square) in 45 oxide glasses and dense films.", "g_per_cm3": 7.56}, "thermal_conductivity": {"method": "Calculated by the harmonic theory of Allen and Feldman, in r²SCAN+rVV10 without spin, by our plane-wave PAW DFT code. That relaxed each cell's atoms again at its volume, to 0.003 eV/Å, and found its force constants by perturbation theory, at 500 eV and Γ. They were interpolated to 4×4×4 wavevectors, with the long-ranged forces of the Born charges. A mode's diffusivity sums its couplings to the others by the heat flux, and we gave that sum's delta function a Gaussian's standard deviation of 1.2 meV, which is four spacings of the lower half of the modes. The modes have Bose–Einstein statistics, and the structure is frozen at every temperature. Anharmonicity, the long free paths of sound waves, any electrons' heat and a film's interfaces are left out.", "known_error": "It usually reads low, and it failed its check on films. For about 55 bulk oxide glasses at room temperature, it gave a median 0.8 of the measured value, and 0.65 to 1.1 for eight in ten. About a quarter of those were measured as diffusivities, which we multiplied by our own heat capacities. For 19 oxide and nitride films the median was 0.8 too, but that range was 0.5 to 1.6, and it predicted the changes between one laboratory's films no better than assuming none. In–Zn and In–Ga–Zn oxides read 0.45 to 0.75, and no oxide of Hf or Zr could be checked. Other temperatures are nearly unchecked, and the cold values can be much lower still, as Si₃N₄'s was at 100 K.", "numerical_tests": "In tests on three to fourteen oxide cells each, other k-points, a higher cutoff or HSE06 moved the value at 300 K by under 2%. Twice the atoms moved Al₂O₃'s by 2%, and SiO₂'s by −1 ± 8%. VASP's force constants, with our own sum, agreed within 3% in two cells.", "cautions": ["Some of these results are doubtful; see the notes after them."], "at_300_k_w_per_m_k": 0.701, "its_standard_error_over_the_cells": 0.01, "by_cell_at_300_k_w_per_m_k": {"1": 0.706, "2": 0.661, "3": 0.758, "4": 0.716, "5": 0.663, "6": 0.701}, "thermal_diffusivity_at_300_k_mm2_per_s": 0.3, "by_temperature_w_per_m_k": {"100 K": 0.348, "150 K": 0.476, "200 K": 0.574, "250 K": 0.647, "300 K": 0.701, "400 K": 0.77, "500 K": 0.81, "600 K": 0.835}, "notes_on_the_results": {"cautions": ["In cell 6, some interpolated modes away from Γ are imaginary, and are left out."]}}, "minimum_thermal_conductivity": {"method": "Cahill and Pohl's formula, for comparison, with the speeds of sound from Voigt's averages of VASP's r²SCAN+rVV10 elastic constants. For those a learned potential proposed how the ions follow a strain.", "known_error": "For about 75 oxides and nitrides, the value at 300 K was a median 1.0 times the measured one, and 0.7 to 1.6 for eight in ten. Such cells' Young's moduli average about a fifth under the measured ones, so the speeds are probably a tenth low.", "longitudinal_and_transverse_speeds_km_per_s": [4.87, 2.58], "at_300_k_w_per_m_k": 0.92, "at_high_temperature_w_per_m_k": 1.0}, "thermodynamics": {"method": "Our harmonic sums over the same r²SCAN+rVV10 modes of our DFT code, at constant volume.", "known_error": "They weren't checked against measurements. They leave out anharmonicity, expansion, the glass transition and the configurational entropy.", "heat_capacity_j_per_g_k": {"100 K": 0.127, "150 K": 0.19, "200 K": 0.24, "250 K": 0.279, "300 K": 0.309, "400 K": 0.35, "500 K": 0.374, "600 K": 0.39}, "vibrational_entropy_at_300_k_j_per_k_and_mole_of_atoms": 18.7, "zero_point_energy_mev_per_atom": 76.7}, "vibrations": {"method": "Our sums over the same harmonic r²SCAN+rVV10 modes and Allen–Feldman diffusivities of our DFT code, with the cells pooled. A participation ratio is 1 where all atoms share a mode's energy equally.", "known_error": "They weren't checked against measurements. In four cells of various glasses, VASP's wavenumbers agreed within about 5 cm⁻¹ (root mean square). So small a cell describes the lowest band poorly, and overstates a localised mode's participation ratio.", "columns": ["per cent of the modes", "their mean diffusivity in mm²/s", "per cent of the conductivity at 300 K", "their mean participation ratio at Γ", "per cent of the infrared intensity at Γ, by the Born charges of every cell"], "by_wavenumber_per_cm": {"0 to 100": [9.1, 0.521, 21.9, 0.21, 0.6], "100 to 200": [17.5, 0.328, 25.8, 0.29, 3.5], "200 to 300": [14.4, 0.242, 14.5, 0.35, 12.2], "300 to 400": [13.0, 0.256, 12.3, 0.34, 17.7], "400 to 500": [12.5, 0.26, 10.5, 0.31, 18.0], "500 to 600": [11.2, 0.261, 7.9, 0.29, 13.0], "600 to 700": [6.7, 0.282, 4.2, 0.24, 7.2], "700 to 800": [4.9, 0.178, 1.6, 0.15, 5.5], "800 to 900": [3.3, 0.109, 0.5, 0.09, 5.1], "900 to 1000": [4.2, 0.124, 0.5, 0.09, 8.9], "1000 to 1100": [2.8, 0.149, 0.3, 0.06, 7.2], "1100 to 1200": [0.4, 0.099, 0.0, 0.03, 1.1]}}, "dielectric_response": {"method": "Perturbation theory in r²SCAN+rVV10 by our DFT code, on a shifted 2×2×2 mesh, with the ions' part from the harmonic modes at Γ. One soft mode can dominate that part in a cell, so these are medians over every cell.", "known_error": "These weren't themselves checked against measurements. In 356 oxide cells both constants were a median 2% above those of a method in VASP, whose static constant erred by about 25% against measured oxides. That one was 1.6 to 1.8 times too high for five of nine films with much La or Zr, and only 0.4 to 0.6 of the four highest measured constants, those of Nb₂O₅, SrTa₂O₆, LaLuO₃ and a bismuth borate.", "electronic_dielectric_constant": 3.77, "static_dielectric_constant": 14.3, "mean_born_charges_e": {"Hf": 4.86, "O": -2.27, "Si": 3.59}}, "run_times": ["r²SCAN+rVV10 relaxation, perturbation theory with a field and Allen–Feldman sums in our DFT code, 6 runs (99 to 102 atoms): 685 to 839 s each on 16 vCPUs (AMD EPYC)."]}